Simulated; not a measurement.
{"formula": "C12H6N2S4", "space_group": "P2_1/c", "property": "orbital make-up of the electronic states", "method": {"name": "r²SCAN+rVV10, with Löwdin's projections of the states", "program": "our DFT code", "known_error": "In our tests on 61 crystals, our DFT code and VASP agreed within 0.05 eV on a centre and 1 point on a share nine times in ten, but another choice of orbitals often changes a share by 10 to 60% of itself, and typically moves a centre by 0.1 eV, or by 0.3 for an early metal's d and 0.7 for a metal's p."}, "notes": ["Our DFT code projects the states on free atoms' orbitals, made orthogonal by Löwdin's method, and our own script averages over energy, so counts and shares are approximate.", "A shell's centre is the mean energy of the middle 80% of its filled states, over all its element's atoms, and its marks are the means around their 10% and 90% points. Its count includes its share of the bonds, so a formally empty shell has one too.", "Energies are from the valence-band top, and states are counted down to −12 eV. A shell may have gaps between its marks, so its centre is a mean and needn't be a level. Weight in a distant band can pull a mark far out, and the centre too.", "The shares of the highest filled and the lowest empty state are means over any states that are degenerate with them. Those within 0.3 eV can differ, since a flatter band nearby can outweigh that state.", "The rest of the states lies in shells that aren't named, such as most elements' outer s, or in no orbital, as between the atoms."], "caution": "Some of these results are doubtful; see the notes after them.", "structure": {"cell": {"a": 5.974, "b": 8.31, "c": 13.195, "beta": 114.46}, "sites": [["C", "4e", 0.0654, 0.1335, 0.3272], ["C", "4e", 0.0935, 0.5142, 0.8838], ["C", "4e", 0.2334, 0.1528, 0.2823], ["C", "4e", 0.285, 0.6056, 0.8823], ["C", "4e", 0.367, 0.7393, 0.43], ["C", "4e", 0.4225, 0.0174, 0.026], ["H", "4e", 0.0243, 0.0544, 0.5772], ["H", "4e", 0.0738, 0.722, 0.1808], ["H", "4e", 0.2538, 0.2519, 0.234], ["N", "4e", 0.4522, 0.159, 0.0796], ["S", "4e", 0.2232, 0.6414, 0.5057], ["S", "4e", 0.4267, 0.5087, 0.8086]], "relaxed_in": "r²SCAN+rVV10", "starting_structure": "a measured one from the Crystallography Open Database"}, "values": {"filled_shells": {"C 2p": {"electrons_per_atom": 2.7, "centre_eV": -5.6, "lower_mark_eV": -9.9, "upper_mark_eV": -1.4}, "H 1s": {"electrons_per_atom": 0.7, "centre_eV": -7.03, "lower_mark_eV": -10.0, "upper_mark_eV": -4.7}, "N 2p": {"electrons_per_atom": 3.5, "centre_eV": -4.67, "lower_mark_eV": -9.9, "upper_mark_eV": -1.9}, "S 3p": {"electrons_per_atom": 3.8, "centre_eV": -4.18, "lower_mark_eV": -8.1, "upper_mark_eV": -1.7}}, "shares_within_0.3_eV_of_the_valence_band_top_percent": {"C 2p": 86, "S 3p": 7, "N 2p": 5, "the rest": 1}, "shares_within_0.3_eV_of_the_conduction_band_bottom_percent": {"C 2p": 65, "S 3p": 22, "N 2p": 8, "H 1s": 1, "the rest": 4}, "shares_of_the_highest_filled_state_percent": {"C 2p": 84, "S 3p": 11, "N 2p": 4, "the rest": 1}, "shares_of_the_lowest_empty_state_percent": {"C 2p": 64, "S 3p": 22, "N 2p": 8, "H 1s": 1, "the rest": 5}}, "ground_state": {"method": "r²SCAN+rVV10", "program": "our DFT code", "energy_above_hull_meV_per_atom": 269, "magnetic_order": "none"}, "notes_on_the_results": {"notes": ["What a shell has below the lowest energy that is counted, as in the 2s bands of N, O and F, is left out, so its count can be short. That limit may run through a band here, so the marks and centres of H 1s may depend on it.", "The remaining notes are on the crystal's structure and ground state.", "In our tests on crystals of molecules, so narrow a gap in r²SCAN+rVV10 was typically 25 to 40% narrower than HSE06's, which may itself be too narrow."]}, "run_times": {"this_property": ["Our DFT code, r²SCAN+rVV10 single point with density of states (48 atoms, 45 k-points, 350-point k-mesh for the density of states): 88 s on 16 vCPUs (AMD EPYC)."]}}